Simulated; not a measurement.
{"material": "amorphous SiO₂/largely crystalline HfO₂ with an oxide layer of 50% Ca and 50% Sn", "family": "dipole layers between amorphous silica and largely crystalline hafnia", "design": {"dopant": "Sn", "codopant": "Ca", "share": 50}, "added_cations_1e14_per_cm2": {"Ca": 3.63, "Sn": 3.63}, "method": "Learned potentials made this structure. NEP89 quenched the two films, and PET-MAD relaxed them, and then, with every mass set to 25 u, melted the middle of the stack at 5000 K, held it at 3200 K for 4.5 ps, cooled it to 1400 K in 9 ps and then to 100 K, and relaxed it. r²SCAN at 500 eV (PAW, Γ point, dipole correction) then relaxed it for up to 12 steps, towards 0.12 eV/Å. Atoms tagged 0 stayed where the potentials put them, and those tagged 2 moved as one body. The undoped stacks' and crystalline oxides' values were calculated beforehand in the DFT code, with the same PAW files. A threshold shift is the vacuum step of a blank, which is the same stack with a layer of HfO₂, less this stack's.", "check_against_measurements": "This method missed its check: for six elements, differences between mean shifts were 0.32 V off, where 0.25 was allowed and predicting no change gives 0.44. That supports a large change's direction, and not its size. The other quantities are unchecked. No measured shift was compared for Ca. No measured shift was compared for Sn.", "limits": "There is no silicon channel, gate metal or fixed charge, and the layer was put at the interface by hand. The potentials have no explicit long-range electrostatics. PET-MAD's energies favour large dipoles more than r²SCAN's do, so it probably exaggerates differences between layers. The slab's free faces can set its gap. The melt's height is fixed by an assumed volume for each oxide, which the added thickness mostly repeats.", "note": "This is one small glass. Its step scatters from glass to glass by 0.6 to 1.2 V, depending on the layer, so only the mean of many is a prediction. A state's shares are as the DFT code divides it among the atoms, and another division would give other shares.", "zero_of_the_shifts": "The blank only adds HfO₂ to HfO₂, which should shift nothing, yet its vacuum step lies 0.26 ± 0.05 V from that of the stack with no layer, for an unknown cause. So the zero of these shifts is unsure by about that much, and those from the blank were mostly more negative than the measured ones.", "threshold_shift_of_all_cells_V": {"mean": -0.522, "standard_error": 0.074, "cells": 123, "mean_from_the_stack_with_no_layer": -0.273}, "r2SCAN": {"vacuum_step_hafnia_less_silica_eV": 0.258, "slab_gap_eV": 2.443, "highest_filled_state_shares": {"O": 0.95, "Si": 0.0, "Hf": 0.05, "Sn": 0.0, "Ca": 0.0}, "lowest_empty_state_shares": {"O": 0.58, "Si": 0.06, "Hf": 0.01, "Sn": 0.34, "Ca": 0.01}, "threshold_shift_V": -0.712, "largest_force_left_eV_per_angstrom": 0.047, "dopants": {"Ca": {"effective_coordination_number": 4.68, "oxygen_bond_angstrom": 2.331, "share_of_its_oxygens_on_Si": 0.5, "share_of_its_oxygens_on_Hf": 0.6}, "Sn": {"effective_coordination_number": 4.94, "oxygen_bond_angstrom": 2.02, "share_of_its_oxygens_on_Si": 0.41, "share_of_its_oxygens_on_Hf": 0.59}}, "Si_O_Si_bridges": 41, "oxygens_on_one_Si": 14, "O_O_bonds": 0}, "structure_from_the_learned_potentials": {"cell_angstrom": [10.5, 10.5, 29.0], "elements": "O O Si Si Si O O O Si O O Si O O Si O Si O Si Si O O O O O Si O Si O O O O Si O Si Si O O Si O O O O Si O O O O O O Si O O Si O O O O O O Si O Si O Si Si O O O Si Si O O O O O O O Hf O O Hf O Hf O Hf Hf O Hf O Hf Hf O O Hf O O O Hf O O O O O O Hf O O Hf O O Hf O O Hf O Hf O Hf O Hf Hf Hf O Hf O Hf O O O Hf O O O O O O O O O Hf O O Hf Sn O O O Ca Sn Ca O O O O O O O Sn O Ca O Ca Sn", "tags": "11100011100110011011101000011110000000100010011110101111001111101011100022111121112122111221121122212221122111211111211112212211121212112211111211111111111111111111", "positions_angstrom": [[5.162, 8.901, 10.359], [9.453, 0.653, 10.625], [0.502, 6.054, 10.922], [5.177, 0.056, 6.778], [10.236, 8.836, 7.164], [8.065, 0.122, 8.477], [2.691, 3.63, 12.448], [0.312, 9.616, 12.094], [8.124, 4.257, 13.925], [1.141, 4.42, 7.557], [4.697, 5.555, 5.597], [1.424, 3.106, 11.533], [8.02, 5.894, 13.997], [2.021, 5.082, 5.192], [1.091, 3.98, 5.991], [1.227, 6.973, 12.083], [4.141, 8.293, 11.432], [6.965, 6.523, 6.74], [9.005, 9.957, 9.608], [4.664, 4.116, 9.16], [1.102, 6.269, 9.427], [5.476, 10.496, 8.341], [7.851, 6.81, 9.04], [4.266, 1.364, 6.379], [8.49, 2.088, 6.748], [3.159, 6.142, 5.723], [2.283, 10.496, 5.407], [5.219, 0.005, 9.949], [0.58, 4.478, 11.296], [1.866, 2.489, 10.111], [5.591, 4.276, 10.5], [9.384, 10.019, 6.368], [2.674, 8.983, 5.921], [4.204, 9.258, 6.498], [2.622, 1.268, 6.391], [8.585, 3.684, 6.404], [8.774, 4.814, 7.585], [2.877, 6.382, 7.31], [2.943, 1.635, 9.258], [6.706, 0.15, 6.171], [2.934, 7.616, 5.039], [1.292, 8.655, 6.752], [2.064, 8.909, 13.853], [8.154, 0.487, 6.899], [1.854, 2.555, 5.812], [8.254, 8.829, 10.579], [3.234, 4.867, 9.341], [2.503, 7.648, 16.221], [4.196, 2.612, 8.852], [9.471, 7.399, 6.971], [1.999, 6.243, 15.579], [7.084, 4.106, 5.813], [6.949, 6.51, 11.406], [10.152, 0.593, 12.101], [6.186, 0.787, 10.936], [2.666, 8.929, 11.281], [10.009, 3.853, 5.558], [5.543, 4.683, 7.961], [3.977, 6.686, 11.204], [9.479, 6.506, 11.035], [8.149, 7.213, 10.524], [2.97, 6.39, 14.219], [1.534, 8.617, 12.379], [2.164, 1.002, 7.951], [6.383, 4.969, 11.733], [2.068, 5.464, 8.373], [0.643, 1.887, 12.279], [3.66, 0.518, 10.143], [6.969, 3.323, 14.695], [8.352, 6.4, 7.603], [6.032, 5.204, 6.487], [10.206, 9.215, 8.744], [9.362, 3.265, 22.316], [1.856, 10.126, 21.698], [7.244, 0.645, 18.305], [4.849, 3.747, 18.969], [7.569, 3.979, 12.297], [7.028, 8.42, 17.434], [3.299, 8.526, 22.146], [0.114, 8.524, 19.912], [7.679, 4.277, 20.383], [8.849, 8.587, 18.579], [9.941, 8.609, 23.961], [5.731, 3.549, 20.776], [1.887, 1.531, 23.622], [3.068, 1.489, 21.96], [3.787, 8.432, 14.845], [4.987, 5.679, 21.012], [6.118, 3.224, 16.523], [4.116, 3.308, 22.112], [8.674, 1.346, 22.112], [0.674, 10.468, 19.969], [3.061, 8.085, 20.23], [6.798, 4.682, 22.857], [5.885, 10.47, 20.968], [1.974, 1.625, 20.219], [9.753, 6.959, 22.075], [7.2, 7.672, 23.888], [5.924, 6.546, 22.936], [4.138, 9.517, 16.51], [9.867, 10.1, 21.821], [1.492, 3.481, 21.823], [1.968, 8.577, 23.776], [6.955, 1.844, 21.18], [1.997, 6.679, 18.33], [0.613, 6.852, 23.536], [1.71, 6.741, 21.838], [9.862, 1.735, 20.138], [5.848, 7.421, 19.931], [2.383, 4.949, 20.072], [1.88, 4.956, 23.846], [6.013, 10.2, 17.086], [2.192, 3.255, 18.158], [5.09, 1.596, 16.78], [8.928, 1.668, 18.159], [9.776, 10.352, 18.47], [8.707, 5.169, 22.077], [5.059, 9.462, 19.111], [0.96, 3.357, 19.773], [4.605, 6.895, 18.225], [0.848, 6.69, 19.927], [3.01, 5.102, 22.137], [0.499, 3.314, 23.517], [9.56, 3.732, 14.262], [8.37, 8.469, 22.482], [9.883, 1.349, 23.804], [3.156, 8.475, 18.225], [10.16, 4.986, 20.305], [7.602, 3.301, 17.771], [7.366, 10.262, 22.48], [3.374, 4.946, 18.182], [9.903, 5.14, 23.857], [10.07, 3.503, 18.13], [5.384, 8.317, 21.699], [7.396, 6.811, 21.456], [2.078, 10.114, 18.519], [3.929, 6.692, 23.198], [4.295, 10.45, 22.384], [8.103, 5.784, 16.573], [7.516, 8.917, 20.137], [8.595, 4.95, 18.729], [5.528, 7.445, 15.25], [9.556, 1.317, 16.229], [0.675, 10.199, 23.41], [6.212, 6.586, 16.917], [6.959, 10.433, 15.29], [8.797, 8.473, 14.05], [2.406, 4.876, 16.286], [0.408, 3.461, 15.964], [8.934, 10.198, 15.175], [7.004, 1.606, 12.733], [5.1, 4.899, 16.603], [9.631, 6.718, 18.572], [4.691, 8.576, 12.952], [4.668, 1.499, 20.418], [9.046, 0.666, 13.294], [6.944, 6.164, 18.796], [5.364, 5.134, 12.981], [3.459, 5.421, 12.597], [9.521, 8.667, 16.5], [6.756, 7.735, 13.421], [0.432, 6.092, 15.25], [3.542, 1.482, 18.5], [9.189, 6.98, 15.361]]}, "structure_after_r2SCAN": {"cell_angstrom": [10.5, 10.5, 29.0], "elements": "O O Si Si Si O O O Si O O Si O O Si O Si O Si Si O O O O O Si O Si O O O O Si O Si Si O O Si O O O O Si O O O O O O Si O O Si O O O O O O Si O Si O Si Si O O O Si Si O O O O O O O Hf O O Hf O Hf O Hf Hf O Hf O Hf Hf O O Hf O O O Hf O O O O O O Hf O O Hf O O Hf O O Hf O Hf O Hf O Hf Hf Hf O Hf O Hf O O O Hf O O O O O O O O O Hf O O Hf Sn O O O Ca Sn Ca O O O O O O O Sn O Ca O Ca Sn", "tags": "11100011100110011011101000011110000000100010011110101111001111101011100022111121112122111221121122212221122111211111211112212211121212112211111211111111111111111111", "positions_angstrom": [[5.115, 8.806, 10.306], [9.426, 0.61, 10.643], [0.503, 6.002, 10.925], [5.177, 0.056, 6.778], [10.236, 8.836, 7.164], [8.065, 0.122, 8.477], [2.727, 3.494, 12.424], [0.32, 9.558, 12.055], [8.126, 4.048, 13.874], [1.141, 4.42, 7.557], [4.697, 5.555, 5.597], [1.418, 3.027, 11.541], [8.033, 5.683, 13.938], [2.021, 5.082, 5.192], [1.091, 3.98, 5.991], [1.183, 6.938, 12.073], [4.129, 8.189, 11.412], [6.965, 6.523, 6.74], [8.989, 9.929, 9.615], [4.659, 4.083, 9.143], [1.106, 6.247, 9.43], [5.476, 10.496, 8.341], [7.834, 6.806, 9.025], [4.266, 1.364, 6.379], [8.49, 2.088, 6.748], [3.159, 6.142, 5.723], [2.283, 10.496, 5.407], [5.199, -0.078, 9.95], [0.621, 4.429, 11.305], [1.849, 2.429, 10.107], [5.581, 4.206, 10.482], [9.384, 10.019, 6.368], [2.674, 8.983, 5.921], [4.204, 9.258, 6.498], [2.622, 1.268, 6.391], [8.585, 3.684, 6.404], [8.774, 4.814, 7.585], [2.877, 6.382, 7.31], [2.947, 1.602, 9.268], [6.706, 0.15, 6.171], [2.934, 7.616, 5.039], [1.292, 8.655, 6.752], [2.039, 8.819, 13.848], [8.154, 0.487, 6.899], [1.854, 2.555, 5.812], [8.26, 8.775, 10.57], [3.227, 4.828, 9.318], [2.476, 7.4, 16.173], [4.192, 2.577, 8.844], [9.471, 7.399, 6.971], [1.962, 6.009, 15.505], [7.084, 4.106, 5.813], [6.966, 6.4, 11.381], [10.135, 0.517, 12.116], [6.17, 0.646, 10.97], [2.667, 8.85, 11.274], [10.009, 3.853, 5.558], [5.543, 4.683, 7.961], [3.949, 6.584, 11.184], [9.468, 6.409, 10.986], [8.149, 7.156, 10.522], [2.918, 6.218, 14.142], [1.523, 8.549, 12.365], [2.164, 1.002, 7.951], [6.432, 4.844, 11.706], [2.068, 5.464, 8.373], [0.624, 1.816, 12.28], [3.65, 0.466, 10.135], [6.941, 3.108, 14.597], [8.352, 6.4, 7.603], [6.032, 5.204, 6.487], [10.206, 9.215, 8.744], [9.27, 2.958, 22.263], [1.764, 9.819, 21.644], [7.071, 0.47, 18.328], [4.746, 3.46, 18.917], [7.586, 3.813, 12.235], [7.004, 8.201, 17.276], [3.206, 8.219, 22.092], [0.039, 8.204, 19.856], [7.567, 3.983, 20.294], [8.767, 8.231, 18.545], [9.848, 8.302, 23.907], [5.634, 3.229, 20.727], [1.795, 1.224, 23.569], [2.976, 1.182, 21.906], [3.732, 8.255, 14.822], [4.9, 5.373, 20.953], [6.054, 2.964, 16.425], [4.024, 3.001, 22.058], [8.581, 1.04, 22.058], [0.57, 10.156, 19.925], [3.026, 7.773, 20.171], [6.705, 4.375, 22.803], [5.803, 10.167, 20.916], [1.883, 1.325, 20.149], [9.661, 6.652, 22.022], [7.107, 7.365, 23.834], [5.832, 6.239, 22.882], [4.068, 9.305, 16.485], [9.775, 9.794, 21.767], [1.399, 3.174, 21.769], [1.876, 8.27, 23.722], [6.85, 1.552, 21.157], [1.938, 6.386, 18.264], [0.521, 6.545, 23.482], [1.618, 6.434, 21.784], [9.776, 1.45, 20.1], [5.727, 7.094, 19.904], [2.289, 4.647, 20.003], [1.787, 4.65, 23.792], [5.945, 9.967, 17.072], [2.078, 2.984, 18.058], [5.007, 1.357, 16.683], [8.814, 1.388, 18.16], [9.586, 10.045, 18.492], [8.614, 4.862, 22.024], [4.987, 9.164, 19.023], [0.87, 3.054, 19.724], [4.542, 6.603, 18.161], [0.772, 6.368, 19.858], [2.918, 4.795, 22.083], [0.406, 3.007, 23.463], [9.545, 3.499, 14.242], [8.277, 8.162, 22.429], [9.79, 1.042, 23.751], [3.089, 8.201, 18.179], [10.063, 4.68, 20.26], [7.522, 3.05, 17.674], [7.274, 9.955, 22.427], [3.292, 4.663, 18.112], [9.811, 4.833, 23.804], [9.971, 3.193, 18.098], [5.291, 8.01, 21.645], [7.299, 6.511, 21.401], [1.969, 9.806, 18.471], [3.836, 6.386, 23.144], [4.202, 10.143, 22.33], [8.034, 5.537, 16.5], [7.414, 8.616, 20.062], [8.509, 4.656, 18.668], [5.434, 7.203, 15.206], [9.506, 1.034, 16.255], [0.582, 9.892, 23.357], [6.151, 6.341, 16.858], [6.935, 10.278, 15.264], [8.743, 8.267, 14.036], [2.371, 4.629, 16.182], [0.385, 3.178, 15.979], [8.902, 9.949, 15.179], [6.956, 1.365, 12.851], [5.057, 4.637, 16.549], [9.615, 6.384, 18.479], [4.688, 8.448, 12.93], [4.574, 1.188, 20.354], [9.052, 0.507, 13.324], [6.941, 5.99, 18.732], [5.414, 5.04, 12.954], [3.515, 5.273, 12.555], [9.528, 8.405, 16.479], [6.704, 7.514, 13.436], [0.401, 5.893, 15.164], [3.447, 1.213, 18.428], [9.155, 6.75, 15.336]]}, "run_times": ["melt and quench of 2 cells with the learned potential PET-MAD, 64 runs (164 atoms): 2,916 to 5,098 s each on 4 vCPUs (AMD EPYC, Intel Xeon).", "r²SCAN relaxation, 128 runs (164 atoms): 119 to 1,020 s each on 16 vCPUs (AMD EPYC, Intel Xeon).", "HSE06 single point, 2 runs (164 atoms): 821 to 843 s each on 16 vCPUs (Intel Xeon)."]}